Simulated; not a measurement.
{"formula": "V4ZnGeC2", "space_group": "P-6m2", "property": "Bader charges", "method": {"name": "r²SCAN, with Bader's analysis of the density", "program": "our DFT code", "known_error": "In our tests on over 100 crystals, our DFT code's and VASP's mean charges of an element differed by 0.01 e in the median, and by about 0.3 e at most, in perchlorates, where our DFT code's match a calculation with all the electrons."}, "notes": ["Sites are numbered by element in the order of the structure's list, and are given only where an element's atoms differ by 0.05 e or more.", "A Bader charge is not an oxidation state: in a salt it's usually smaller, and in an alloy it also counts how the atoms share the space.", "Our own script averages the atoms' charges, and gives any maximum of the density on a bond between two like atoms of a non-metal or metalloid to those atoms.", "Electrons between the atoms, as in an electride, count as an atom's unless the density has a maximum there."], "structure": {"cell": {"a": 2.951, "c": 12.525}, "sites": [["V", "2g", 0, 0, 0.3422], ["V", "2h", "1/3", "2/3", 0.171], ["Zn", "1a", 0, 0, 0], ["Ge", "1d", "1/3", "2/3", 0.5], ["C", "2i", "2/3", "1/3", 0.2539]], "relaxed_in": "r²SCAN", "starting_structure": "a calculated one from the Open Quantum Materials Database"}, "values": {"mean_charges_e": {"V": 1.24, "Zn": -0.55, "Ge": -0.79, "C": -1.81}, "charges_of_unlike_sites_e": {"V1": 1.27, "V2": 1.21}, "mean_basin_volumes_Å3": {"V": 9.4, "Zn": 17.6, "Ge": 18.0, "C": 10.7}}, "ground_state": {"method": "r²SCAN", "program": "our DFT code", "energy_above_hull_meV_per_atom": 37, "magnetic_order": "none"}, "run_times": {"this_property": ["Our DFT code, r²SCAN single point with Bader charges (8 atoms, 1,156 k-points): 29 s on 4 vCPUs (AMD EPYC)."]}}